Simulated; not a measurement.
{"formula": "Sr2MgAu", "space_group": "Amm2", "property": "optical response and colour of a metal", "method": {"name": "r²SCAN", "program": "dft", "known_error": "In our tests on 21 metals, its reflectance near 633 nm missed the measured one by 4 percentage points in the median, but by 19 to 28 in copper, TiN and AuAl₂, and in an earlier test by 38 in VN."}, "notes": ["The spectrum is that of independent particles, without local fields or spin–orbit coupling. The free electrons' damping isn't calculated, but taken as 0.1 eV. The transitions between bands are smeared by 0.1 eV, and their lifetimes, which would smooth peaks and dips, are left out.", "A reflectance is a flat surface's at normal incidence, and the colour is that of its mirror reflection in daylight. They and ε are means over polarisations. The film is free-standing and has that mean ε, and the sunlight is AM1.5G. The sphere is far smaller than the wavelength, and a value for a range is a mean over photon energy.", "r²SCAN puts the filled d bands of Au too high, so any transitions from them begin too low, in a true metal by some tenths of an eV.", "The lowest plasmon is taken as the first energy at which ε₁ rises through zero with an ε₂ under 2, or under 5 if that zero is sharp. The strongest peak of energy loss can lie far higher."], "structure": {"cell": {"a": 4.619, "b": 4.782, "c": 12.22}, "sites": [["Sr", "2a", 0, 0, 0], ["Sr", "2b", 0.5, 0, 0.2912], ["Mg", "2a", 0, 0, 0.6981], ["Au", "2b", 0.5, 0, 0.5783]], "relaxed_in": "r²SCAN", "starting_structure": "a calculated one from the Alexandria database"}, "values": {"unscreened_plasma_energy_of_free_electrons_eV": 3.71, "least_unscreened_plasma_energy_over_polarisations_eV": 3.01, "polarisation_of_plasmon_and_onset": "along a", "lowest_plasmon_eV": 4.33, "interband_onset_eV": null, "width_of_clear_window_above_plasmon_eV": 0.0, "reflectance_percent": {"450 nm": 64, "550 nm": 64, "633 nm": 71, "650 nm": 72}, "permittivity_at_633_nm": {"ε1": -9.2, "ε2": 6.4}, "interband_ε2": {"0.5 eV": 78, "0.75 eV": 53, "1 eV": 34, "1.25 eV": 20, "1.5 eV": 11, "2 eV": 5.9, "3 eV": 2.5, "5 eV": 3.5}, "plasmonic_quality_−ε1/ε2_at_633_nm": 1.4, "colour_CIELAB": {"L*": 85, "a*": 4, "b*": 2, "C*": 4}, "sunlight_absorbed_by_an_opaque_piece_percent": 28, "daylight_through_a_10_nm_film_percent": 52, "width_of_hyperbolic_range_eV": 0.0, "absorption_of_a_small_sphere_in_water_um2_per_um3": {"400 to 700 nm": 52, "700 to 1350 nm": 5.0}, "mean_interband_ε2_from_800_to_2500_nm": 38}, "ground_state": {"method": "r²SCAN", "program": "dft", "energy_above_hull_meV_per_atom": 66, "magnetic_order": "none"}, "notes_on_the_results": {"notes": ["The free electrons' plasma energy is 3.71 eV (4.3 along a, 3.7 along b and 3.0 along c). The plasmon is given for light polarised along a, where the crystal conducts best. With the transitions between bands, the lowest plasmon lies at 4.33 eV, where that polarisation's ε₁ rises through zero and ε₂, with the free electrons' part, is 1.5. By axis, the lowest plasmons are: 4.33 eV along a, 3.62 eV along b and 4.19 eV (a zero at 0.38 eV is too damped) along c.", "Up to 8 eV, the mean ε₂ of the transitions between bands has a local peak of 3.6 at 5.5 eV. For light polarised along a, the ε₂ of the transitions between bands is already over 1 at 0.3 eV, the lowest energy that is looked at, so no onset is given. It is over 1 at the plasmon, so no clear window, in which it would stay under 1, opens there.", "At 633 nm, by axis, ε is −11 + 6.8i along a, −6.0 + 5.0i along b and −11 + 7.3i along c. Depending on the polarisation, it reflects 75% along a, 65% along b and 73% along c, a contrast of 10 points.", "Between 0.5 and 5 eV, a small sphere of it in water absorbs with its most prominent peak at 3.19 eV, where its cross-section for each volume is 135 μm² per μm³ and ε is −3.2 + 2.1i for the polarisation that absorbs most. The sphere's plasmon needs ε₁ near −3.5 and a small ε₂.", "From 3.63 eV to 4.33 eV, ε₁ is negative for one polarisation and positive for another, and that is the widest of several such stretches. But to count as hyperbolic it has to be larger in size than ε₂ in both, and no such range is 0.05 eV wide. Within that stretch it comes nearest at 3.90 eV, where ε is −0.97 + 1.2i along a, 1.4 + 1.8i along b and −0.72 + 1.5i along c."]}, "run_times": {"this_property": ["r²SCAN single point with independent-particle optics (4 atoms, 480 k-points, 240-point k-mesh for the optics, 73 bands, k·p interpolation between the k-points): 47 s on 4 vCPUs (AMD EPYC)."]}}